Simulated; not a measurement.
{"formula": "CuMoBr6", "space_group": "R-3", "property": "magnetic ground state among collinear orders", "method": {"name": "r²SCAN+U+rVV10 (U = 2.7 eV on Mo)", "program": "dft", "known_error": "On oxides and halides with a U in our tests, it told rightly whether a magnet has a net moment or is an antiferromagnet in 158 of 184, missed measured ordered moments by 0.3 μB on average, and gave an order to 10 of 11 that really have none. Its competing phases and elements may have used any of our builds. Put on one zero, their energies agreed within 0.13 meV per atom in nine of ten, but about one magnetic run in fifty ended in another state."}, "notes": ["The moments are spins alone, and a site's is that within a sphere whose radius is about 0.4 of its atom's shortest bond. That holds only a third to three quarters of a 4d or 5d ion's spin.", "The polarisation is averaged over about 0.1 eV.", "r²SCAN binds monovalent Cu in halides too weakly against divalent Cu and the metal, by 0.3 to 0.5 eV for each Cu atom in our tests against measurement. So it makes the real CuCl, CuBr and CuI unstable, and halides with less Cu too stable."], "caution": "Some of these results are doubtful; see the notes after them.", "values": {"magnetic_order": "ferrimagnetic", "kind_of_order_is_decided_in_this_method": true, "net_moment_μB_per_formula_unit": 1.0, "magnetisation_T": 0.058, "site_moments_μB": {"Cu": -0.5, "Mo": 2.04, "Br": -0.15}, "spin_polarisation_at_fermi_level_percent": 100, "whole_band_gap_of_the_insulating_spin_eV": 3.05, "list_of_orders": [{"order": "parallel spins on Mo with Cu opposed", "energy_meV_per_magnetic_atom": 0}, {"order": "spins opposed in 1/3 of the Mo–Mo pairs at 6.32 Å and 1/6 at 6.86 Å", "energy_meV_per_magnetic_atom": 49}, {"order": "spins opposed in 2/3 of the Mo–Mo pairs at 6.32 Å and 2/3 at 6.86 Å", "energy_meV_per_magnetic_atom": 83}, {"order": "spins opposed in 2/3 of the Mo–Mo pairs at 6.32 Å and 1/3 at 6.86 Å", "energy_meV_per_magnetic_atom": 89}]}, "structure": {"cell": {"a": 6.32, "c": 17.422}, "sites": [["Cu", "3a", 0, 0, 0], ["Mo", "3b", 0, 0, 0.5], ["Br", "18f", -0.0015, 0.3353, 0.5843]], "relaxed_in": "r²SCAN+U+rVV10 (U = 2.7 eV on Mo)", "starting_structure": "a calculated one from the Alexandria database"}, "ground_state": {"method": "r²SCAN+U+rVV10", "program": "dft", "energy_above_hull_meV_per_atom": 110}, "notes_on_the_results": {"notes": ["By their coarse meshes of k-points, the list's energies can be several meV off.", "Spins are opposed in all of the Cu–Mo pairs at 4.66 Å and in none of the Cu–Cu pairs at 6.32 Å.", "This is the lowest state found from 17 collinear starts. The list's distances and energies, per Cu or Mo atom, are from rougher runs with fewer k-points, on the structure relaxed from parallel spins. With the two compared states relaxed and with the full k-points, the best other state of short period whose large spins aren't parallel (spins opposed in 2/3 of the pairs at 6.32 Å and 2/3 at 6.86 Å) lies 57 meV per Cu or Mo atom higher. An order that turns over less often, as with two layers up and two down, or unevenly, as with one spin in four, lies closer to parallel spins, at +28 meV per Cu or Mo atom with the full k-points, but isn't counted as the best other state. The list leaves out further states, from +96 up.", "The best other state, which lay at +83 meV per Cu or Mo atom in the rougher runs, has relaxed into a structure that differs from the ground state's by a strain of up to 6.7% and shifts of up to 0.18 Å. A start with parallel spins that is relaxed from there reaches no clearly lower form.", "The electrons with a U may settle in several states, and this is the lowest that a search found in this cell.", "It is a half-metal, with its gap in the minority spin.", "The crystal comes out as a metal with its U, which suits insulators: a U favours moments, and an order of charges or orbitals that would open a gap can be missed."]}}